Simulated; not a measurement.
{"formula": "Bi2O2Se", "space_group": "I4/mmm", "property": "the gap and the moments in a hybrid functional", "method": {"name": "a hybrid functional, starting from the crystal as relaxed in r²SCAN", "program": "dft", "settings": {"hybrid": "PBE0"}, "run_in": "PBE0", "as_run": ["The DFT code calculated the crystal as relaxed in r²SCAN, with no atom moved, in PBE0, which has 25% exact exchange at every range, with the rest of exchange and correlation from PBE."], "in_general": "Bands and any moments are made self-consistent in the hybrid from the ground state's magnetic order, with atoms held and without spin–orbit coupling. The less a crystal screens, the more exact exchange it needs. In our tests against 125 nonmagnetic solids' measured gaps, HSE06 was mostly nearer where PBE0 gave under 5 eV, which averaged 0.5 too wide. PBE0 was nearer above. Beyond 6.5 eV both fell short. The DFT code gives the levels and the moments, and our own scripts find the band edges among them.", "caveats": ["Spin–orbit coupling, which is left out, may narrow this gap. In our tests on 266 insulators with bismuth, pooled over methods from PBE and r²SCAN to hybrids and G₀W₀, it took 0.45 eV off the gap in the median, and up to 1.7."]}, "notes": ["The DFT code calculated the crystal as relaxed in r²SCAN, with no atom moved, in PBE0, which has 25% exact exchange at every range, with the rest of exchange and correlation from PBE."], "structure": {"cell": {"a": 3.893, "c": 12.287}, "sites": [["Bi", "4e", 0, 0, 0.3524], ["O", "4d", 0, 0.5, 0.25], ["Se", "2a", 0, 0, 0]], "relaxed_in": "r²SCAN", "starting_structure": "a calculated one from the Materials Project"}, "values": {"band_gap_by_PBE0_in_eV": 1.7}, "notes_on_the_results": {"notes": ["Band gap (PBE0): 1.70 eV, indirect, from the zone-boundary point k = (0.5, 0, 0.5) to Γ. The least direct gap is 2.76 eV, at Γ. Spin–orbit coupling, which is left out, may narrow this gap. In our tests on 266 insulators with bismuth, pooled over methods from PBE and r²SCAN to hybrids and G₀W₀, it took 0.45 eV off the gap in the median, and up to 1.7. r²SCAN's own gap is 0.84 eV, and its least direct gap is 1.79 eV. Here k is in the reciprocal axes of the conventional cell."]}, "run_times": {"this_calculation": ["PBE0 single point (5 atoms, 147 k-points): 12 s on 16 vCPUs (AMD EPYC).", "PBE0 single point with band energies (5 atoms, 147 k-points, bands at 4 k-points): 49 s on 16 vCPUs (Intel Xeon).", "Together these used 16 vCPU-minutes."]}}